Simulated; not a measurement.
{"formula": "Ti3Pt3Al2", "space_group": "P6_3/mcm", "property": "relaxed structure and formation energy", "method": {"name": "r²SCAN", "program": "dft", "known_error": "On alloys and other crystals with few anions or none in our tests, it missed measured formation enthalpies by 0.05 eV per atom and volumes by 1.5% on average. Its competing phases and elements may have used any of our builds. Put on one zero, their energies agreed within 0.13 meV per atom in nine of ten, but about one magnetic run in fifty ended in another state."}, "notes": ["A learned potential took the relaxation's first steps, and DFT finished it. No distortion of lower symmetry was looked for, except any that an order of spins or orbitals brings, so the crystal may be unstable against one.", "The values with spin–orbit coupling rest on a further run, with no atom moved. All the others leave it out.", "The hull is built from a list of measured and predicted phases of these elements, in the same method. Most of those were relaxed by a learned potential and then loosely by DFT, which in a few left the potential's cell as it was.", "In our tests the cohesive energies of 22 transition metals missed by 0.4 eV per atom on average, and a compound carries its elements' errors in proportion.", "The states at the Fermi level are averaged over about 0.1 eV.", "The formation energy is relative to ω-Ti (lower in r²SCAN than its usual form), fcc Pt and fcc Al.", "Our list of phases has no other structure of this formula, so none was compared."], "structure": {"cell": {"a": 7.595, "c": 5.059}, "sites": [["Ti", "6g", 0.2464, 0, 0.25], ["Pt", "6g", 0.6027, 0, 0.25], ["Al", "4d", "1/3", "2/3", 0]], "relaxed_in": "r²SCAN", "before_relaxation": {"source": "a calculated one from the Alexandria database", "space_group": "P6_3/mcm", "cell": {"a": 7.631, "c": 5.084}, "sites": [["Ti", "6g", 0.2451, 0, 0.25], ["Pt", "6g", 0.6029, 0, 0.25], ["Al", "4d", "1/3", "2/3", 0]]}}, "values": {"formation_energy_eV_per_atom": -0.966, "energy_above_hull_meV_per_atom": 31, "cohesive_energy_eV_per_atom": 5.75, "band_gap_eV": 0.0, "states_at_fermi_level_per_eV_per_atom": 0.48, "unenhanced_sommerfeld_coefficient_mJ_per_K2_per_mol_of_atoms": 1.13, "density_g_per_cm3": 10.29, "volume_Å3_per_atom": 15.8, "magnetic_order": "none", "formation_energy_with_spin_orbit_eV_per_atom": -0.962, "band_gap_with_spin_orbit_eV": 0.0, "states_at_fermi_level_with_spin_orbit_per_eV_per_atom": 0.41, "dimensions_of_bonding": 3, "is_polar": false, "nearest_neighbours_Å": {"Al–Al": 2.53, "Ti–Pt": 2.64}, "neighbours": {"Ti": "5 Pt (2 at 2.64, 1 at 2.71 and 2 at 2.78 Å), 6 Ti (4 at 3.15 and 2 at 3.24 Å) and 4 Al at 3.18 Å", "Pt": "5 Ti (2 at 2.64, 1 at 2.71 and 2 at 2.78 Å), 4 Al at 2.65 Å and 2 Pt at 2.97 Å", "Al": "2 Al at 2.53 Å, 6 Pt at 2.65 Å and 6 Ti at 3.18 Å"}, "lowest_mixture_of_other_formulas": [{"formula": "TiPtAl", "space_group": "P-62c", "share_of_atoms": 0.75, "formation_energy_eV_per_atom": -0.994, "structure_is_by_analogy": true}, {"formula": "TiPt", "space_group": "P2_1/m", "share_of_atoms": 0.25, "formation_energy_eV_per_atom": -1.005, "structure_is_by_analogy": true}], "energy_above_that_mixture_meV_per_atom": 31}, "notes_on_the_results": {"notes": ["No lower state came from starting with parallel or opposed spins."]}, "run_times": {"relaxation_and_ground_state": ["The learned potential PET-MAD, first guess at the structure, which DFT may not use (16 atoms): 13 s on 4 vCPUs (AMD EPYC).", "r²SCAN single point, 9 runs (16 atoms): from 9 s (175 k-points, light settings) to 27 s (175 k-points, spin-polarised, light settings) on 4 vCPUs (AMD EPYC), summing to 2.6 min.", "r²SCAN single point, 4 runs (spin-polarised, light settings): from 17 s (16 atoms, 175 k-points) to 31 s (32 atoms, 126 k-points) on 16 vCPUs (AMD EPYC), summing to 89 s.", "r²SCAN relaxation (16 atoms, 200 k-points, 5 steps): 10 s on 16 vCPUs (AMD EPYC).", "r²SCAN single point with band energies (16 atoms, 216 k-points, bands at 104 k-points): 14 s on 16 vCPUs (AMD EPYC).", "r²SCAN single point with density of states (16 atoms, 96 k-points, 768-point k-mesh for the density of states): 8 s on 16 vCPUs (AMD EPYC).", "r²SCAN+SOC single point with density of states (16 atoms, 96 k-points, 768-point k-mesh for the density of states): 25 s on 16 vCPUs (AMD EPYC).", "Together these used 50 vCPU-minutes."]}}